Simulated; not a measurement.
{"formula": "KSrBi", "space_group": "Pnma", "property": "electric field gradients and quadrupole couplings", "method": {"name": "r²SCAN+rVV10", "program": "dft", "known_error": "In our tests on 74 crystals, 83 quadrupole couplings of various elements lay typically 10% from the measured ones, and within 25% four times in five, though small ones can be far off."}, "notes": ["The gradients are for atoms at rest. Vzz is the tensor's principal value of largest size. A coupling is the size of eQVzz/h, for the isotope's tabulated quadrupole moment Q (Stone, IAEA, INDC(NDS)-0833, 2021, and for Bi arXiv:2503.19488). The gradients are calculated with harder PAW data than usual, which can change the gradients at elements other than Bi by about a tenth.", "Spin–orbit coupling is left out, which can move the gradients at and beside Bi. In our tests it moved some heavy elements' by next to nothing, and Bi's in Bi₂Se₃ by over half.", "The remaining notes are on the crystal's structure and ground state.", "Without spin–orbit coupling, the gap in r²SCAN+rVV10 of a compound of Pb, Bi or Po can be far wider than the real one, as it is in PbTe and Bi₂Te₃.", "With spin–orbit coupling a gap in r²SCAN+rVV10 is usually too narrow, so it needn't be nearer the real one than the gap without."], "values": {"sites": {"K": {"Vzz_1e21_V_per_m2": 0.62, "asymmetry": 0.6, "isotope": "39K", "quadrupole_coupling_size_MHz": 0.907, "highest_NQR_line_MHz": 0.48}, "Sr": {"Vzz_1e21_V_per_m2": 2.03, "asymmetry": 0.39, "isotope": "87Sr", "quadrupole_coupling_size_MHz": 14.9, "highest_NQR_line_MHz": 2.46}, "Bi": {"Vzz_1e21_V_per_m2": 5.55, "asymmetry": 0.15, "Vzz_axis": "towards a neighbouring K", "isotope": "209Bi", "quadrupole_coupling_size_MHz": 56.6, "highest_NQR_line_MHz": 9.42}}}, "structure": {"cell": {"a": 8.99, "b": 5.53, "c": 9.904}, "sites": [["K", "4c", 0.0137, 0.25, 0.1786], ["Sr", "4c", 0.1543, 0.25, 0.5811], ["Bi", "4c", 0.2782, 0.25, 0.8992]], "relaxed_in": "r²SCAN+rVV10", "starting_structure": "a calculated one from the Open Quantum Materials Database"}, "ground_state": {"method": "r²SCAN+rVV10", "program": "dft", "energy_above_hull_meV_per_atom": 0, "magnetic_order": "none"}, "notes_on_the_results": {"notes": ["Among the atoms of Bi, Vzz lies along 2 different directions.", "By Löwdin's projections, Bi's p orbital along the axis of Vzz holds 1.43 electrons, and the two across it 1.43 each on average. These counts move charge from anions to cations, so they compare only between sites with like neighbours, and to about 0.03 electron. In our tests an imbalance of under 0.2 electron followed the gradient poorly."]}, "run_times": {"this_property": ["r²SCAN+rVV10 single point with electric field gradients (12 atoms, 90 k-points, 800 eV cutoff): 2.2 min on 4 vCPUs (Intel Xeon).", "r²SCAN+rVV10 single point (12 atoms, 90 k-points): 71 s on 4 vCPUs (Intel Xeon).", "Together these used 14 vCPU-minutes."]}}